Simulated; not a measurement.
{"formula": "SrCuAs", "space_group": "I4_1md", "property": "relaxed structure and formation energy", "method": {"name": "r²SCAN", "program": "dft", "known_error": "On compounds other than oxides and halides in our tests, it missed measured formation enthalpies by 0.06 eV per atom and volumes by 1.6% on average. Its competing phases and elements may have used any of our builds. Put on one zero, their energies agreed within 0.13 meV per atom in nine of ten, but about one magnetic run in fifty ended in another state."}, "notes": ["A learned potential took the relaxation's first steps, and DFT finished it. No distortion of lower symmetry was looked for, except any that an order of spins or orbitals brings, so the crystal may be unstable against one.", "The hull is built from a list of measured and predicted phases of these elements, in the same method. Most of those were relaxed by a learned potential and then loosely by DFT, which in a few left the potential's cell as it was.", "In our tests the cohesive energies of 22 transition metals missed by 0.4 eV per atom on average, and a compound carries its elements' errors in proportion.", "The formation energy is relative to fcc Sr (ferromagnetic in r²SCAN, unlike the real metal; the moments lower that metal by about 8 meV per Sr atom), fcc Cu and black As (not its usual form)."], "caution": "Some of these results are doubtful; see the notes after them.", "structure": {"cell": {"a": 4.278, "c": 14.64}, "sites": [["Sr", "4a", 0, 0, 0], ["Cu", "4a", 0, 0, 0.4156], ["As", "4a", 0, 0, 0.5833]], "relaxed_in": "r²SCAN", "before_relaxation": {"source": "a calculated one from the Alexandria database", "space_group": "I4_1md", "cell": {"a": 4.309, "c": 14.761}, "sites": [["Sr", "4a", 0, 0, 0], ["Cu", "4a", 0, 0, 0.4159], ["As", "4a", 0, 0, 0.5834]]}}, "values": {"formation_energy_eV_per_atom": -0.891, "energy_above_hull_meV_per_atom": 53, "cohesive_energy_eV_per_atom": 3.74, "band_gap_eV": 0.2, "gap_is_direct": false, "least_direct_gap_eV": 0.35, "density_g_per_cm3": 5.61, "volume_Å3_per_atom": 22.32, "magnetic_order": "none", "dimensions_of_bonding": 3, "is_polar": true, "nearest_neighbours_Å": {"Cu–As": 2.45, "Sr–Cu": 3.23}, "neighbours": {"Sr": "6 Cu (2 at 3.23 and 4 at 3.27 Å) and 6 As (2 at 3.25 and 4 at 3.26 Å) [SrAs₆ trigonal prism]", "Cu": "3 As (1 at 2.45 and 2 at 2.46 Å) and 6 Sr (2 at 3.23 and 4 at 3.27 Å) [CuAs₃ trigonal plane]", "As": "3 Cu (1 at 2.45 and 2 at 2.46 Å) and 6 Sr (2 at 3.25 and 4 at 3.26 Å)"}, "lowest_mixture_of_other_formulas": [{"formula": "SrAs", "space_group": "P-62m", "share_of_atoms": 0.667, "formation_energy_eV_per_atom": -1.291, "structure_is_from": "the Materials Project"}, {"formula": "Cu", "share_of_atoms": 0.333}], "energy_above_that_mixture_meV_per_atom": -30}, "notes_on_the_results": {"notes": ["With a gap as narrow as this crystal's, r²SCAN can put the wrong valley lowest, as it does in Ge.", "Through its 6 As, Sr shares faces with 2 Sr, edges with 6 Sr and 6 Cu, and corners with 12 Sr (Sr–As–Sr 136°) and 6 Cu. Through its 3 As, Cu shares edges with 6 Sr, and corners with 6 Sr and 6 Cu (Cu–As–Cu 119 to 121°).", "The crystal lies 53 meV per atom above another structure of this formula, one from the Materials Project in space group P6_3/mmc. That structure has a formation energy of −0.944 eV per atom and 22.3 Å³ per atom, and is listed with 6 atoms in its primitive cell. On its own mesh of k-points, that structure's gap is 0.2 eV in r²SCAN (a full calculation, which looks between those k-points, may find it up to 1 eV narrower, or closed). The Materials Project or the COD lists a sample in that space group.", "No moments survive from a start with parallel spins.", "The band gap is indirect, from a point near k = (0.41, 0, 1) to the zone-boundary point k = (0.5, 0.5, 0). The least direct gap lies at Γ. Here k is in the reciprocal axes of the conventional cell.", "In r²SCAN, a gap as narrow as this crystal's is often half the real one, or less."]}, "run_times": {"relaxation_and_ground_state": ["The learned potential PET-MAD, first guess at the structure, which DFT may not use (6 atoms): 13 s on 4 vCPUs (Intel Xeon).", "r²SCAN single point, 4 runs (6 atoms): from 5 s (100 k-points, light settings) to 11 s (288 k-points) on 4 vCPUs (Intel Xeon), summing to 32 s.", "r²SCAN relaxation (6 atoms, 147 k-points, 4 steps): 12 s on 4 vCPUs (Intel Xeon).", "r²SCAN single point with band energies, 3 runs (6 atoms, 200 k-points): from 12 s (bands at 10 k-points) to 22 s (bands at 111 k-points) on 4 vCPUs (Intel Xeon), summing to 48 s.", "Together these used 7.0 vCPU-minutes."]}}